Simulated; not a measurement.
{"formula": "AgSeO3", "space_group": "C2/m", "property": "dielectric response", "method": {"name": "r²SCAN+rVV10 finite displacements for the vibrations and the Born charges, by forces and Berry phases, and HSE06 perturbation theory for the electronic permittivity, at 0 K, in its magnetic order", "program": "dft", "known_error": "In our tests of this method on magnetic insulators in which HSE06 gave a value, most of them with a U, the electronic permittivity was typically 5% from the measured one (12 crystals, whose mean errors reached 10%), and the static one typically 7% (15, many measured at room temperature, whose mean errors reached 21%), but no tested crystal was made of layers or chains or had a moment on a 4d or 5d metal."}, "notes": ["Perturbation theory here doesn't take r²SCAN with spin, so the electronic permittivity is HSE06's, on the same structure.", "The indices and the reflectance, at normal incidence, hold well below the gap and above the vibrations, and the polarisability is by Clausius and Mossotti's relation. A single permittivity is a mean over directions, and the single index and the reflectance follow from the mean electronic permittivity. The principal indices are listed lowest first, and the birefringence is their spread.", "Tensors have x along a and y in the plane of a and b, and a Born tensor is that of the atom at its site's listed position, with a row for each direction of the field. An element's sites are numbered in the structure's order.", "The listed frequencies are harmonic, at Γ and transverse, with each degenerate set given once. Stability away from Γ wasn't calculated.", "The remaining notes are on the crystal's structure and ground state.", "Without a U, the gap in r²SCAN+rVV10 of a compound with moments on an open d shell can be several times too narrow.", "r²SCAN+rVV10 can choose the wrong magnetic order, or give one to a crystal that really has none."], "caution": "Some of these results are doubtful; see the notes after them.", "structure": {"cell": {"a": 6.385, "b": 7.591, "c": 7.249, "beta": 117.92}, "sites": [["Ag", "4e", 0.25, 0.25, 0], ["Se", "4i", 0.1647, 0, 0.3554], ["O", "4i", 0.1286, 0, 0.848], ["O", "8j", 0.2728, 0.1787, 0.2915]], "relaxed_in": "r²SCAN+rVV10", "starting_structure": "a calculated one, made by putting other elements into a structure from the Materials Project or the Crystallography Open Database and relaxing it with the learned potential PET-OMat"}, "values": {"static_permittivity": 7.81, "electronic_permittivity": 5.08, "ionic_permittivity": 2.73, "refractive_index": 2.25, "principal_refractive_indices": [1.967, 2.328, 2.442], "birefringence": 0.475, "reflectance_below_the_gap": 0.149, "electronic_polarisability_Å3_per_formula_unit": 10.7, "static_permittivity_tensor": [[9.85, 0, 0.31], [0, 8.74, 0], [0.31, 0, 4.86]], "electronic_permittivity_tensor": [[5.17, 0, -0.57], [0, 5.96, 0], [-0.57, 0, 4.12]], "born_charges_e": [{"site": "Ag", "mean": 1.76, "tensor": [[1.62, 1.1, 0.23], [0.83, 2.31, -0.4], [-0.31, -0.02, 1.35]]}, {"site": "Se", "mean": 3.02, "tensor": [[3.78, 0, 1.62], [0, 3.79, 0], [0.65, 0, 1.49]]}, {"site": "O1", "mean": -1.57, "tensor": [[-2.06, 0, -2.5], [0, -1.8, 0], [-0.32, 0, -0.85]]}, {"site": "O2", "mean": -1.6, "tensor": [[-1.67, -0.76, 0.32], [-1.15, -2.15, 1.03], [-0.01, 0.16, -1.0]]}], "infrared_active_frequencies_cm-1": [82, 94, 106, 137, 147, 229, 262, 277, 301, 384, 442, 515, 601, 733, 802], "permittivity_that_each_adds": [0.04, 0.13, 0.06, 0.15, 0.52, 0.03, 0.01, 0.03, 0.3, 0.0, 0.12, 0.27, 0.62, 0.37, 0.06], "other_optical_frequencies_cm-1": [61, 80, 166, 177, 230, 298, 307, 443, 461, 604, 739, 790], "highest_polar_longitudinal_frequency_cm-1": 821}, "ground_state": {"method": "r²SCAN+rVV10", "program": "dft", "energy_above_hull_meV_per_atom": 56, "magnetic_order": "antiferromagnetic"}, "notes_on_the_results": {"notes": ["Light that passes straight through the layers has indices of 2.255 and 2.442, which differ by 0.186.", "For a field straight across the layers the static permittivity is 4.86. Of the 2.73 that the ions add to the mean permittivity, 0.62 comes from the vibration at 601 cm⁻¹ (kinetic energy 87% O and 13% Se), 0.52 from that at 147 cm⁻¹ (52% Ag and 46% O) and 0.37 from that at 733 cm⁻¹ (82% O and 17% Se). The lowest vibration that adds 0.1 or more is at 94 cm⁻¹ (67% Ag and 25% Se), and adds 0.13. The polar vibrations' mean frequency, weighted by what each adds and taken over inverse squares, is 211 cm⁻¹. That leaves out those under 94 cm⁻¹, which together add only 0.04.", "The lowest optical vibration's kinetic energy is 69% O and 31% Se, and the highest one's 91% O.", "Where the gap without exact exchange is narrow or closed, as it is here, HSE06's electronic permittivity can be far off.", "Whether it has a gap depends on its magnetic state, since it is a metal in at least one other that was tried.", "The structure's symmetry forbids piezoelectricity.", "For comparison, the crystal was relaxed again and calculated wholly in PBEsol, with a U of 5 eV on Ag, without dispersion forces. Its volume there is 8.6% larger. Its gap on the k-mesh is then 0.48 eV. That gives a mean electronic permittivity of 9.68 and a static one of 12.4, with the lowest vibration at 48 cm⁻¹. That relaxation, and any run in PBEsol with phonons or Berry phases, count in this record's times, but not in its values.", "The remaining notes are on the crystal's structure and ground state.", "Another structure of this formula, one built by analogy in space group Pnma, lies 36 meV per atom below the crystal."]}, "run_times": {"this_property": ["r²SCAN+rVV10 finite-difference Γ-point phonons with their ground state (20 atoms, 120 k-points, spin-polarised): 8.6 min on 16 vCPUs (Intel Xeon).", "r²SCAN+rVV10 single point with Berry-phase polarisation, 18 runs (20 atoms, 180 k-points, spin-polarised): 16 s to 1.8 min each on 16 vCPUs (Intel Xeon), summing to 20 min.", "HSE06 single point (20 atoms, 36 k-points, spin-polarised): 60 s on 16 vCPUs (Intel Xeon).", "HSE06 DFPT permittivity and Born charges with their ground state (20 atoms, 36 k-points, further k-points of its own for the field's response, spin-polarised): 18 min on 32 vCPUs (Intel Xeon).", "PBEsol+U single point, 4 runs (20 atoms, spin-polarised): from 8 s (16 k-points, light settings) to 19 s (32 k-points) on 4 vCPUs (AMD EPYC), summing to 47 s.", "PBEsol+U single point (20 atoms, 128 k-points, spin-polarised): 13 s on 16 vCPUs (AMD EPYC).", "PBEsol+U search for the lowest filling of the orbitals, 2 runs (20 atoms, 8 k-points, spin-polarised, light settings): 7 to 18 s each on 4 vCPUs (AMD EPYC).", "PBEsol+U relaxation, 3 runs (20 atoms, spin-polarised): from 15 s (60 k-points, 2 steps) to 37 s (72 k-points, 11 steps) on 16 vCPUs (AMD EPYC), summing to 71 s.", "PBEsol+U single point with band energies, 2 runs (20 atoms, 120 k-points, spin-polarised): 18 s (bands at 27 k-points) and 58 s (bands at 148 k-points) on 16 vCPUs (AMD EPYC).", "PBEsol+U DFPT Γ-point phonons, permittivity and Born charges with their ground state (20 atoms, 120 k-points, 1,200-point k-mesh for the field's response in a reduced basis, spin-polarised): 38 min on 32 vCPUs (Intel Xeon).", "Together these used 38 vCPU-hours."]}}